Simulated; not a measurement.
{"formula": "Dy4GaSbS9", "space_group": "Aea2", "property": "effective masses", "method": {"name": "r²SCAN without spin–orbit coupling or phonons, as the bare bands' conductivity masses, averaged over each edge's carriers at 300 K", "program": "Our DFT code and BoltzTraP2 26.3.1", "known_error": "We have no test with 4f electrons in the core, and in our tests against HSE06 with spin–orbit coupling, r²SCAN's mean masses were 8% off for the electrons of 12 semiconductors and 13% off for the holes of nine, which were mostly too light."}, "notes": ["A carrier's mass is the harmonic mean over directions.", "The distance to the next band is the least at one k-point, among the states within 0.1 eV of the edge.", "Spin–orbit coupling on its heavy atoms can change the masses markedly.", "Real 4f levels, which are left out, can lie within the gap, and then take the place of a band edge.", "Coordinates of k are in the reciprocal axes of the conventional cell.", "The remaining notes are on the crystal's structure and ground state.", "Dy is calculated as trivalent, with its 4f electrons held in the core, so their moment and levels are left out. Its PAW file is pslibrary's, regenerated with an added f projector that was set by agreement with VASP.", "The gap in r²SCAN is usually too narrow, but the 4f levels that are left out, above all Pr's and Tb's, can really lie inside a wide gap, and make the real one narrower still.", "The ground state's values with spin–orbit coupling are our DFT code's without it, plus the changes that VASP finds in r²SCAN, since our DFT code can't add it with our PAW files that hold 4f electrons in the core."], "values": {"electron_mass_mₑ": 2.9, "electron_masses_by_direction_mₑ": {"along b": 1.9, "along c": 2.7, "along a": 7.9}, "electron_density_of_states_mass_mₑ": 3.3, "effective_density_of_conduction_states_at_300_K_per_cm3": 1.5e+20, "conduction_bottom_at": "zone-boundary point k = (0, 0, 1)", "distance_to_the_next_conduction_band_eV": 0.0, "hole_mass_mₑ": 2.5, "hole_masses_by_direction_mₑ": {"along a": 1.6, "along b": 2.5, "along c": 6.0}, "hole_density_of_states_mass_mₑ": 4.8, "effective_density_of_valence_states_at_300_K_per_cm3": 2.7e+20, "valence_top_at": "near k = (0.35, 0.03, 0)", "distance_to_the_next_valence_band_eV": 0.0}, "structure": {"cell": {"a": 13.488, "b": 13.842, "c": 14.099}, "sites": [["Dy", "8b", 0.0995, 0.1716, 0], ["Dy", "8b", 0.1039, 0.1093, 0.4534], ["Dy", "8b", 0.1865, 0.1659, 0.719], ["Dy", "8b", 0.1883, 0.3902, 0.4919], ["Ga", "8b", 0.0903, 0.3947, 0.2272], ["Sb", "8b", 0.1141, 0.4204, 0.7634], ["S", "4a", 0, 0, 0.0081], ["S", "4a", 0, 0, 0.6341], ["S", "8b", 0.014, 0.1928, 0.8197], ["S", "8b", 0.0695, 0.254, 0.575], ["S", "8b", 0.0819, 0.0945, 0.257], ["S", "8b", 0.0996, 0.4093, 0.9366], ["S", "8b", 0.1886, 0.3005, 0.1322], ["S", "8b", 0.1968, 0.4866, 0.316], ["S", "8b", 0.2442, 0.2321, 0.3873], ["S", "8b", 0.2464, 0.0578, 0.0713]], "relaxed_in": "r²SCAN", "starting_structure": "a measured one from the Crystallography Open Database"}, "ground_state": {"method": "r²SCAN", "program": "our DFT code", "energy_above_hull_meV_per_atom": 0, "magnetic_order_without_4f_moments": "none"}, "run_times": {"this_property": ["Our DFT code, r²SCAN single point with band energies, 7 runs (60 atoms, 8 k-points): from 15 s (bands at 1 k-point) to 12 min (bands at 320 k-points) on 16 vCPUs, summing to 37 min.", "BoltzTraP2, band interpolation and Boltzmann transport (60 atoms, 18 bands, 401 irreducible k-points): 6 s on 4 vCPUs (Intel Xeon).", "Together these used 9.9 vCPU-hours."]}}